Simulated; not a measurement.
{"material": "amorphous As₂₃Se₄₂Te₃₅", "family": "selector and phase-change alloys", "design": {"base": "Se", "second": "As", "second_percent": 23, "third": "Te", "third_percent": 35, "fourth": null, "fourth_percent": 0}, "nominal_atomic_percent": {"As": 23.0, "Se": 42.0, "Te": 35.0}, "method": "One cell of this glass, which learned potentials quenched from the melt and DFT then relaxed. One cell's values scatter about the glass's. The melts were cooled under a load, which was chosen to bring six trial glasses near their measured densities. So fast a quench leaves more disorder than a real glass has, and the composition may really crystallise or unmix. VASP then calculated the cells in r²SCAN+rVV10 at one k-point, without spin. A cell counts as relaxed if no force is over 0.15 eV/Å. A learned potential proposes how the ions follow a strain or a field, and directions in which it slides are pinned. That can leave one cell's modulus a fifth too high. The moduli are Voigt's averages, an upper bound. Neighbours are counted within 0.4 Å of the sum of their covalent radii but not across four-membered rings, and their means are over the atoms. The mean bond length averages each kind of bond's median. The formation energy is from the elements' crystals and molecules, whose runs had their own cutoff and k-meshes, with no correction. The electrons' responses are plain r²SCAN's. The spectrum is of independent electrons on a finer mesh, with the empty bands raised by HSE06's shift. Tauc's line is fitted where α is 100,000 to 400,000 per cm. The index is at 1550 nm, from that spectrum alone. The index leaves out the defects' absorption, below the Tauc gap or under 0.25 eV in r²SCAN. A nearly gapless cell's index can be a fifth from the others'.", "check_against_measurements": {"summary": "Against measurements on chalcogenide films and glasses, this method's mean error, and its root-mean-square error in a change, were: density 3% low and 4% (32 cases, and 1 with no value); Young's modulus 14% low and 20% (32 cases); index 7% high and 11% (18 cases); dielectric constant κ 4% high and 24% (8 cases, and 2 with no value); Tauc gap 22% low and 29% (27 cases). Over amorphous materials of all sorts, they were 1% high and 2% for 50 bond lengths, and 1% high and 13% for 53 coordination numbers. Between like materials the Tauc gap did no better than predicting no change. There were too few cases to judge dielectric constant κ. No formation energy or thermal conductivity was compared.", "properties": {"density": {"bar": "met", "least_change_taken_as_resolved": "10%"}, "Young's modulus": {"bar": "missed, with an error in a change of 20%, against a bar of 13% and 44% for predicting no change", "least_change_taken_as_resolved": "22%"}, "refractive index": {"bar": "missed, with an error in a change of 11%, against a bar of 3.5% and 22% for predicting no change", "least_change_taken_as_resolved": "13%"}, "mean bond length": {"bar": "missed, with an error in a change of 2.7% among films, against a bar of 2% and 22% for predicting no change", "least_change_taken_as_resolved": "4%"}, "mean coordination number": {"bar": "missed, with an error in a change of 13% (15% among films), against a bar of 10% and 69% for predicting no change", "least_change_taken_as_resolved": "17%"}}, "failed": {"Tauc gap, between like materials": "an error in a change of 29%, against a bar of 9% and 24% for predicting no change"}}, "atoms_in_the_cell": {"As": 24, "Se": 43, "Te": 36}, "density_g_per_cm3": 4.873, "youngs_modulus_gpa": 15.861, "mean_coordination": 2.369, "mean_bond_length_angstrom": 2.564, "formation_energy_ev_per_atom": 0.032, "refractive_index": 3.399, "tauc_gap_ev": 0.998, "bulk_modulus_gpa": 13.134, "shear_modulus_gpa": 6.106, "hse06_gap_between_levels_at_gamma_ev": 1.242, "failures": ["It gave no response to a field. Its ε∞ was very uneven or far too large, as a level in the gap can make it, and is left out."], "structure_from_the_learned_potential": {"cubic_cell_side_angstrom": 14.757, "positions_angstrom": {"As": [[4.841, 6.185, 14.464], [3.614, 11.408, 12.726], [5.444, 6.723, 4.918], [2.488, 11.408, 5.48], [1.471, 6.262, 11.984], [7.646, 9.828, 9.1], [7.952, 1.497, 1.673], [8.191, 13.141, 7.795], [1.582, 4.844, 0.694], [5.745, 4.058, 11.529], [0.928, 13.856, 13.835], [0.194, 10.737, 12.335], [10.182, 4.161, 6.859], [10.405, 3.011, 3.728], [7.145, 10.875, 12.552], [5.973, 4.188, 2.659], [0.385, 2.123, 3.132], [10.844, 1.534, 0.21], [8.418, 5.593, 10.843], [9.539, 7.324, 13.83], [13.064, 5.891, 13.91], [7.441, 1.424, 5.927], [10.212, 2.675, 11.687], [14.281, 3.618, 6.424]], "Se": [[13.508, 10.215, 10.412], [7.528, 4.793, 12.982], [6.319, 12.629, 6.395], [2.468, 2.269, 4.295], [8.281, 4.542, 1.942], [5.196, 1.54, 6.797], [2.867, 5.591, 10.127], [7.337, 3.727, 9.733], [10.717, 4.927, 10.937], [2.798, 0.617, 13.566], [5.421, 10.621, 9.369], [3.422, 14.215, 9.896], [13.25, 8.281, 13.741], [2.668, 13.736, 5.907], [1.749, 4.188, 7.322], [0.388, 11.588, 4.291], [8.003, 8.946, 11.372], [5.213, 6.552, 7.287], [2.244, 9.719, 11.636], [14.426, 4.207, 4.069], [14.273, 6.026, 1.224], [11.364, 2.286, 5.844], [4.89, 12.364, 2.794], [10.44, 7.973, 8.731], [5.191, 9.759, 13.518], [9.581, 0.781, 3.268], [7.86, 13.898, 1.042], [12.116, 2.471, 13.134], [4.948, 6.299, 10.955], [10.176, 13.079, 6.339], [13.168, 5.592, 7.066], [0.677, 12.99, 11.574], [3.169, 6.468, 4.194], [7.933, 3.818, 5.977], [8.816, 11.16, 14.257], [1.281, 4.14, 13.132], [6.008, 1.788, 3.098], [2.68, 6.949, 0.539], [2.276, 1.946, 7.993], [10.896, 5.787, 0.27], [4.891, 3.88, 0.518], [8.491, 0.813, 8.073], [6.257, 7.2, 1.343]], "Te": [[8.961, 9.538, 5.263], [7.861, 7.424, 7.844], [1.782, 11.162, 8.007], [5.711, 0.444, 9.154], [11.773, 11.713, 7.767], [2.226, 11.83, 0.218], [11.595, 13.758, 0.429], [12.407, 14.086, 10.649], [13.661, 0.236, 4.389], [3.119, 14.672, 3.55], [5.707, 9.36, 4.763], [8.758, 6.614, 3.529], [9.221, 14.287, 12.483], [5.297, 9.66, 2.001], [10.804, 11.191, 3.797], [9.088, 9.096, 1.095], [11.092, 5.951, 5.057], [3.704, 9.093, 7.965], [7.075, 13.007, 3.922], [11.171, 8.67, 12.287], [1.818, 7.132, 6.277], [6.647, 0.495, 12.423], [0.156, 0.535, 8.234], [12.274, 2.971, 1.834], [11.436, 9.053, 6.689], [13.822, 13.559, 2.032], [14.374, 1.85, 10.631], [0.562, 9.473, 2.878], [10.121, 12.497, 10.404], [11.783, 9.509, 1.815], [5.558, 13.907, 14.71], [14.126, 5.949, 10.429], [14.31, 7.731, 4.758], [2.662, 1.569, 11.109], [11.496, 1.752, 9.542], [14.734, 8.337, 9.176]]}}, "structure_relaxed_by_dft": {"cubic_cell_side_angstrom": 14.94, "positions_angstrom": {"As": [[4.947, 6.48, 14.683], [3.76, 11.433, 12.764], [5.359, 6.792, 4.741], [2.165, 11.677, 5.415], [1.623, 6.197, 12.052], [7.564, 10.135, 9.332], [8.047, 1.504, 1.621], [8.321, 13.287, 7.883], [1.691, 5.053, 0.679], [5.967, 3.82, 11.845], [1.118, 14.046, 13.726], [0.346, 10.837, 12.422], [10.277, 4.212, 6.921], [10.461, 3.053, 3.769], [7.232, 10.966, 12.743], [6.094, 4.3, 2.484], [0.575, 2.548, 3.149], [11.172, 1.485, 0.331], [8.623, 5.579, 11.07], [9.791, 7.317, 13.779], [13.322, 6.036, 14.086], [7.554, 1.57, 6.122], [10.492, 2.629, 12.011], [14.336, 3.626, 6.388]], "Se": [[13.809, 10.27, 10.532], [7.672, 4.868, 13.204], [6.428, 12.944, 6.497], [2.715, 2.43, 4.277], [8.458, 4.578, 1.887], [5.285, 1.63, 6.993], [3.041, 5.438, 10.235], [7.559, 3.656, 10.021], [10.913, 4.858, 11.143], [3.021, 0.592, 13.435], [5.378, 10.903, 9.607], [3.572, 14.361, 9.839], [13.427, 8.435, 14.008], [2.75, 13.918, 5.982], [1.305, 4.067, 7.843], [14.819, 11.936, 4.682], [8.058, 9.06, 11.518], [4.809, 6.316, 7.024], [2.365, 9.713, 11.753], [14.876, 4.582, 4.231], [14.481, 6.066, 1.258], [11.332, 2.277, 5.92], [4.987, 12.503, 2.97], [10.111, 7.779, 8.662], [5.302, 9.865, 13.777], [9.688, 0.798, 3.231], [7.926, 14.046, 1.11], [12.436, 2.419, 13.405], [5.02, 6.02, 11.346], [10.265, 13.126, 6.435], [13.163, 5.493, 7.222], [0.893, 13.027, 11.533], [3.072, 7.134, 3.986], [7.952, 3.96, 6.115], [8.91, 11.157, 14.438], [1.354, 4.169, 13.333], [6.073, 1.872, 2.954], [2.652, 7.186, 0.357], [2.14, 1.886, 7.905], [11.097, 5.815, 0.165], [4.965, 4.086, 0.341], [8.623, 0.814, 8.23], [6.139, 7.222, 1.66]], "Te": [[8.851, 9.478, 5.358], [7.583, 7.779, 7.998], [1.83, 11.21, 7.993], [5.866, 0.486, 9.287], [11.753, 11.664, 7.887], [2.365, 12.064, 0.032], [12.2, 14.0, 0.676], [12.49, 14.178, 10.685], [14.171, 0.57, 4.32], [3.24, 0.012, 3.659], [5.878, 9.497, 4.855], [8.822, 6.6, 3.56], [9.413, 14.311, 12.881], [5.524, 9.962, 2.121], [10.264, 11.17, 3.576], [9.114, 8.938, 0.895], [11.186, 5.916, 5.059], [3.731, 9.197, 7.973], [7.078, 13.499, 4.003], [11.462, 8.806, 12.414], [2.166, 7.149, 6.382], [6.861, 0.347, 12.562], [0.025, 0.454, 8.351], [12.405, 3.125, 1.935], [11.498, 9.011, 6.894], [14.656, 14.436, 1.816], [14.591, 1.729, 10.791], [14.922, 9.842, 3.247], [10.147, 12.664, 10.692], [11.713, 9.518, 1.912], [5.7, 13.963, 14.828], [14.327, 6.057, 10.667], [14.506, 7.992, 5.24], [2.696, 1.51, 11.01], [11.666, 1.734, 9.768], [14.925, 8.34, 9.287]]}}, "run_times": ["melt and quench on a learned NEP in LAMMPS, and an anneal on PET-MAD-S 1.6, 6 runs (97 to 103 atoms): 659 to 716 s each on 4 vCPUs (Intel Xeon).", "r²SCAN+rVV10 relaxation in VASP, 6 runs (97 to 103 atoms): 674 to 3,077 s each on 16 vCPUs (AMD EPYC).", "r²SCAN response to a field in VASP, 2 runs (97 to 103 atoms): 2,668 to 5,653 s each on 16 vCPUs (AMD EPYC).", "r²SCAN+rVV10 force constants in VASP, 2 runs (97 to 103 atoms): 630 to 1,060 s each on 16 vCPUs (AMD EPYC).", "r²SCAN+rVV10 elastic constants in VASP, 6 runs (97 to 103 atoms): 956 to 2,371 s each on 16 vCPUs (AMD EPYC).", "HSE06 levels in VASP, 4 runs (97 to 103 atoms): 215 to 267 s each on 16 vCPUs (AMD EPYC, Intel Xeon).", "r²SCAN optical spectrum in VASP, 4 runs (97 to 103 atoms): 507 to 1,083 s each on 16 vCPUs (AMD EPYC, Intel Xeon).", "r²SCAN response to a field in VASP, with no result, 2 runs: 78 to 176 s each on 16 vCPUs (AMD EPYC, Intel Xeon)."]}